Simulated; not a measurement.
{"formula": "Bi7O5F11", "space_group": "C2", "property": "relaxed structure and ground state", "method": {"name": "PBE", "program": "VASP 6.6.1", "in_general": "The crystal is relaxed with density functional theory in VASP, a plane-wave PAW code, using PBE, a GGA functional, with spin. DFT starts from a learned potential's guess (PET-MAD or PET-OMat) where that lies near the starting structure, and from the starting structure too where the guess goes far. A few collinear magnetic orders are tried wherever a moment survives, and the relaxation keeps the starting symmetry unless such an order lowers it. All this is at 0 K, for perfectly ordered crystals, without zero-point energy, spin–orbit coupling, a Hubbard U or long-range dispersion forces. VASP gives the energies, forces and stresses, and our own optimiser moves the atoms and the cell, with the stress corrected for the finite cutoff.", "caveats": ["Spin–orbit coupling, which is left out, may narrow this gap. In our tests on 266 insulators with bismuth, pooled over methods from PBE and r²SCAN to hybrids and G₀W₀, it took 0.45 eV off the gap in the median, and up to 1.7."]}, "structure": {"cell": {"a": 13.632, "b": 5.697, "c": 9.328, "beta": 95.96}, "sites": [["Bi", "2a", 0, 0, 0], ["Bi", "4c", 0.0676, 0.6112, 0.713], ["Bi", "4c", 0.1265, 0.0188, 0.4228], ["Bi", "4c", 0.1931, 0.6014, 0.1377], ["O", "2b", 0, 0.8082, 0.5], ["O", "4c", 0.0587, 0.8285, 0.2251], ["O", "4c", 0.1063, 0.7337, 0.9487], ["F", "2b", 0, 0.2983, 0.5], ["F", "4c", 0.0599, 0.3404, 0.217], ["F", "4c", 0.1465, 0.9622, 0.6908], ["F", "4c", 0.179, 0.2475, 0.9842], ["F", "4c", 0.1918, 0.663, 0.4651], ["F", "4c", 0.2488, 0.9588, 0.2481]], "relaxed_in": "PBE", "starting_structure": "a measured one from the Crystallography Open Database", "before_relaxation": {"space_group": "C2", "cell": {"a": 13.524, "b": 5.529, "c": 9.189, "beta": 96.17}, "sites": [["Bi", "2a", 0, 0, 0], ["Bi", "4c", 0.0689, 0.6034, 0.7129], ["Bi", "4c", 0.1258, 0.0182, 0.4208], ["Bi", "4c", 0.1939, 0.5904, 0.1396], ["O", "2b", 0, 0.7394, 0.5], ["O", "4c", 0.076, 0.8084, 0.23], ["O", "4c", 0.101, 0.7234, 0.958], ["F", "2b", 0, 0.3204, 0.5], ["F", "4c", 0.053, 0.3134, 0.215], ["F", "4c", 0.141, 0.9934, 0.703], ["F", "4c", 0.181, 0.2354, 0.983], ["F", "4c", 0.195, 0.6744, 0.446], ["F", "4c", 0.245, 0.9864, 0.233]]}}, "values": {"volume_Å3_per_atom": 15.66, "density_g_per_cm3": 8.08, "formation_energy_eV_per_atom": -2.031, "band_gap_eV": 3.92, "least_direct_gap_eV": 3.92, "magnetic_order": "none"}, "measured": ["Measured at 293 K: a = 13.524 Å, b = 5.529 Å, c = 9.189 Å and β = 96.17° (European Journal of Solid State and Inorganic Chemistry 31, 943, 1994; COD 6000685). The relaxed volume is 5.5% larger. In the measured cell, the relaxed fractional coordinates put the farthest atom 0.36 Å from its measured place. One F atom's nearest neighbours in the measured crystal include O at 2.32 Å, and in the relaxed one those two lie 2.90 Å apart."], "notes_on_the_results": {"notes": ["Relaxed Bi₇O₅F₁₁: space group C2, 23 atoms in the primitive cell, 15.66 Å³ per atom, 8.08 g/cm³", "Neighbours: Bi1 has 4 O (2 at 2.18 and 2 at 2.38 Å) and 4 F (2 at 2.84 and 2 at 2.86 Å). Bi2 has 3 O (1 at 2.24, 1 at 2.31 and 1 at 2.38 Å) and 4 F at 2.29 to 2.76 Å [1 more F at 3.02 Å]. Bi3 has 6 F at 2.23 to 2.74 Å and 2 O at 2.25 and 2.28 Å. Bi4 has 2 O at 2.15 and 2.45 Å and 5 F at 2.33 to 2.69 Å [1 more F at 3.08 Å]. O1 and O2 have 4 Bi at 2.24 to 2.45 Å. O3 has 3 Bi (1 at 2.15, 1 at 2.18 and 1 at 2.31 Å). F1 and F2 have 4 Bi at 2.46 to 2.86 Å. F3 and F6 have 3 Bi at 2.29 to 2.69 Å. F4 has 3 Bi (1 at 2.33, 1 at 2.47 and 1 at 2.84 Å, the nearest two 124° apart). F5 has 2 Bi at 2.23 and 2.71 Å (132° apart). The shortest Bi–Bi distance is 3.61 Å.", "DFT ends in this structure both from the starting structure and from a learned potential's guess.", "Formation energy: −2.031 eV per atom, from rhombohedral Bi (space group R-3m), O₂ molecules and F₂ molecules.", "Magnetism: no moments survive from a start with parallel spins.", "Band gap (PBE): 3.92 eV, direct, at the zone-boundary point k = (0, 0, 0.5). The valence bands are as high at a point near k = (0.74, 0, 0.33), to within 0.01 eV. Spin–orbit coupling, which is left out, may narrow this gap. In our tests on 266 insulators with bismuth, pooled over methods from PBE and r²SCAN to hybrids and G₀W₀, it took 0.45 eV off the gap in the median, and up to 1.7. Here k is in the reciprocal axes of the conventional cell."]}, "run_times": {"this_calculation": ["The learned potential PET-MAD, first guess at the structure, which DFT may not use (23 atoms): 12 s on 4 vCPUs (AMD EPYC).", "VASP, PBE single point, 2 runs (23 atoms, 16 k-points, spin-polarised, light settings): 51 to 79 s each on 32 vCPUs (AMD EPYC).", "The learned potential PET-OMat, finite-difference Hessian to precondition DFT's relaxation, 4 runs (23 atoms): 13 to 18 s each on 4 vCPUs (AMD EPYC), summing to 61 s.", "VASP, PBE relaxation, 4 runs (23 atoms): from 74 s (16 k-points, 2 steps) to 6.6 min (12 k-points, 8 steps) on 32 vCPUs, summing to 14 min.", "VASP, PBE single point with band energies (23 atoms, 30 k-points, bands at 133 k-points): 6.5 min on 32 vCPUs (AMD EPYC).", "Together these used 12 vCPU-hours."]}}